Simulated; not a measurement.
{"formula": "Li4Ag3SrF12", "space_group": "Im-3", "property": "a calculation that gave no result", "of": {"calculation": "magnetocrystalline anisotropy", "settings": {"functional": "r2SCAN", "self-consistent": false}}, "method": {"name": "magnetocrystalline anisotropy, for the crystal as relaxed in r²SCAN", "program": "dft"}, "notes": ["The remaining notes are on the crystal's structure and ground state.", "r²SCAN can choose the wrong magnetic order, or give one to a crystal that really has none."], "caution": "The crystal's structure or ground state is in some doubt; see the notes after the results.", "structure": {"cell": {"a": 7.614}, "sites": [["Li", "8c", 0.25, 0.25, 0.25], ["Ag", "6b", 0, 0.5, 0.5], ["Sr", "2a", 0, 0, 0], ["F", "24g", 0, 0.185, 0.2948]], "relaxed_in": "r²SCAN", "starting_structure": "a calculated one from the Alexandria database"}, "ground_state": {"method": "r²SCAN", "program": "dft", "energy_above_hull_meV_per_atom": 0, "magnetic_order": "ferromagnetic", "kind_of_order_is_decided_in_this_method": false}, "notes_on_the_results": {"notes": ["It gave no orbital moments. These values may be far off, even in sign, since it is an insulator whose Ag has 5 of one spin's d orbitals, and 4 of the other's, over 80% full. In r²SCAN the spin moments within atomic spheres are Ag 0.57, F 0.10 μB. The net spin moment gives μ₀M = 0.16 T. Without spin–orbit coupling, and on a rough k-mesh, the gap is about 1.4 eV. The crystal and its order are cubic, so to second order in the coupling no direction is favoured. The fourth-order constant that is left isn't calculated. No orbital moments are given, since they come from second variation, which fails for this crystal. The finest k-mesh has 64 points, with a smearing of 0.05 eV.", "The remaining notes are on the crystal's structure and ground state.", "The magnetic order is undecided, since the lowest states are too close to rank with confidence.", "Without a U, the gap in r²SCAN of a compound with moments on an open d shell can be several times too narrow."]}, "run_times": {"this_calculation": ["r²SCAN single point with force-theorem magnetic anisotropy, stopped by an error (20 atoms, 4×4×4 k-mesh, spin-polarised): 22 s on 16 vCPUs (Intel Xeon).", "r²SCAN single point (20 atoms, 4×4×4 k-mesh, spin-polarised): 15 s on 4 vCPUs (Intel Xeon).", "Together these used 6.9 vCPU-minutes."]}}